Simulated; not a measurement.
{"material": "Ru(0001) on Y₂Si₂O₇(110) (thortveitite structure)", "family": "metal films on oxides and halides", "design": {"metal": "Ru(0001)", "substrate": "Y2Si2O7(110)"}, "interface": "Ru(0001) on Y₂Si₂O₇(110) (thortveitite structure)", "metal_structure": "hcp", "model": "A clean film on a clean face, at 0 K. It is strained to a common cell with at least six of its atoms to a layer, and never to a smaller one or a multiple of that, even where the two lattices match, so it usually meets the face at many different sites. The work of adhesion is the work to part them, or twice the metal's surface energy if that is less. The contact angle follows from it by the Young–Dupré equation.", "method": "r²SCAN+rVV10 with PAW at 450 eV, in the DFT code. The learned potential PET-MAD searched for the face's reconstruction and the film's placing, and DFT relaxed the lowest that it found, with the ceramic's lower half held and the film's outer layers rigid. There is no dipole correction. Each material's crystal and surface energy, and an insulator's band edges, were calculated once beforehand, and aren't among this design's timed runs.", "check_against_measurements": {"summary": "The work of adhesion was compared with published wetting, mostly read at second hand (Harding 1970, Ogino 1973, Li 1992, Gladkikh 2015, and others). Nearly all is of liquid drops, whose works were divided by 0.78, the median ratio of the liquids' measured tensions to the calculated surface energies. On 46 pairs, changes were 0.73 J/m² off, against 0.84 for predicting none, but changes of substrate alone were no better than predicting none, and Fe, Co and Ni on silica came out about 1 J/m² too low. So the least change is supported only for a change of metal. A single contact angle, fitted to all pairs, does better, at 0.60. Pairs that reacted in the laboratory were left out, though some are allowed here, such as Ti on MgO. The angle was not scored, and the height and the barrier are unchecked. Three pairs that were found later, on Y₂O₃ and BaTiO₃, were missed by 0.4 to 0.6 J/m², and leave those figures nearly as they are. Only 16 of the listed crystals were compared, so the rest are unchecked, as are films of Sb, Bi and compounds.", "properties": {"work of adhesion": {"bar": "missed, with an error in a change of 0.73 J/m² where at most 0.45 was allowed, and 73% of signs right where 80% were needed", "least_change_taken_as_resolved": "0.8 J/m²"}}, "failed": {"a work of adhesion's change between two substrates": "an error in a change of 0.68 J/m², against a bar of 0.45 and 0.60 for predicting no change"}}, "work_of_adhesion_J_per_m2": 1.22, "work_to_part_J_per_m2": 1.22, "work_to_part_before_sides_relax_J_per_m2": 1.52, "work_to_part_by_PET_MAD_J_per_m2": 0.78, "given_back_as_sides_relax_J_per_m2": {"film": 0.1, "ceramic": 0.2}, "contact_angle_degrees": 129, "metal_surface_energy_J_per_m2": 3.24, "ceramic_surface_energy_mean_of_both_faces_J_per_m2": 1.31, "first_layer_above_highest_ceramic_atom_angstrom": 2.19, "first_layer_to_nearest_ceramic_atom": {"Ru–O": {"least_angstrom": 2.15, "mean_angstrom": 2.77, "film_atoms": 13, "film_atoms_near_the_least": 6, "near_means_within_angstrom": 0.35}, "Ru–Y": {"least_angstrom": 2.81, "mean_angstrom": 3.37, "film_atoms": 13, "film_atoms_near_the_least": 4, "near_means_within_angstrom": 0.35}, "Ru–Si": {"least_angstrom": 3.32, "mean_angstrom": 3.78, "film_atoms": 13, "film_atoms_near_the_least": 7, "near_means_within_angstrom": 0.35}}, "in_the_top_angstrom_of_a_cell_of_the_bare_face": "2 O, 1 Y and 1 Si", "area_angstrom2": 79.3, "film_principal_strains": [0.0114, -0.0414], "angle_as_laid_between_film_shortest_in_plane_bond_and_face_shortest_repeat_degrees": 28.5, "k_mesh": [5, 2, 1], "electron_barrier_with_HSE06_edges_eV": 2.56, "ceramic_HSE06_gap_on_its_mesh_eV": 6.62, "barrier_range_over_the_middle_atoms_eV": 0.5, "barrier_definition": "The bulk's HSE06 conduction edge, lined up on the electrostatic potential at the slab's middle atoms, less the slab's r²SCAN+rVV10 Fermi level. The range is the span of those atoms' line-ups. That span is between single sites of a thin, relaxed slab, and isn't the mean's error. In 173 test designs the innermost atoms alone moved the mean by at most about 0.25 eV.", "bulk_HSE06_and_r2SCAN_edges_seconds_on_16_CPUs": 20, "crystals": ["Y₂Si₂O₇ is indexed in C2/m, with a = 6.875 Å, b = 8.963 Å, c = 4.717 Å, β = 101.7°, as DFT relaxed it. It started from the Crystallography Open Database's entry 2013549, which PET-MAD relaxed first."], "structure_relaxed_by_PET_MAD": {"cell_angstrom": [[4.717, 0.0, 0.0], [-2.098, 16.814, 0.0], [0.0, 0.0, 29.265]], "elements": ["O", "O", "O", "O", "O", "O", "Y", "Y", "Y", "Si", "Si", "Si", "O", "O", "O", "O", "O", "O", "O", "O", "O", "Si", "Si", "Si", "Y", "Y", "Y", "O", "O", "O", "O", "O", "O", "O", "O", "O", "O", "O", "O", "Y", "Y", "Y", "Si", "Si", "Si", "O", "O", "O", "O", "O", "O", "O", "O", "O", "Si", "Si", "Si", "Y", "Y", "Y", "O", "O", "O", "O", "O", "O", "Ru", "Ru", "Ru", "Ru", "Ru", "Ru", "Ru", "Ru", "Ru", "Ru", "Ru", "Ru", "Ru", "Ru", "Ru", "Ru", "Ru", "Ru", "Ru", "Ru", "Ru", "Ru", "Ru", "Ru", "Ru", "Ru", "Ru", "Ru", "Ru", "Ru", "Ru", "Ru", "Ru", "Ru", "Ru", "Ru", "Ru", "Ru", "Ru", "Ru", "Ru", "Ru", "Ru", "Ru", "Ru", "Ru", "Ru", "Ru", "Ru", "Ru", "Ru", "Ru"], "positions_angstrom": [[1.794, 3.027, 5.726], [1.095, 8.632, 5.726], [0.396, 14.237, 5.726], [0.268, 0.73, 5.5], [-0.432, 6.335, 5.5], [-1.131, 11.94, 5.5], [2.766, 4.925, 6.073], [2.067, 10.529, 6.073], [1.368, 16.134, 6.073], [1.117, 1.747, 6.428], [0.417, 7.352, 6.428], [-0.282, 12.956, 6.428], [2.238, 0.748, 7.148], [1.538, 6.352, 7.148], [0.839, 11.957, 7.148], [0.198, 2.3, 7.691], [-0.501, 7.905, 7.691], [-1.2, 13.51, 7.691], [3.421, 4.511, 8.093], [2.722, 10.116, 8.093], [2.022, 15.721, 8.093], [4.29, 3.315, 8.805], [3.591, 8.92, 8.805], [2.891, 14.525, 8.805], [2.632, 0.303, 9.303], [1.932, 5.908, 9.303], [1.233, 11.512, 9.303], [0.745, 4.018, 9.692], [0.046, 9.622, 9.692], [-0.653, 15.227, 9.692], [3.341, 2.366, 9.723], [2.642, 7.97, 9.723], [1.942, 13.575, 9.723], [1.229, 1.04, 10.933], [0.507, 6.623, 10.855], [-0.2, 12.244, 10.972], [3.073, 5.032, 11.095], [2.38, 10.593, 11.048], [1.689, 16.22, 11.019], [1.925, 3.128, 11.388], [1.178, 8.694, 11.362], [0.512, 14.329, 11.365], [0.287, 0.077, 11.846], [-0.404, 5.737, 11.866], [-1.133, 11.277, 11.896], [0.486, 4.61, 12.656], [-0.225, 10.136, 12.633], [-0.939, 15.735, 12.6], [4.357, 1.083, 12.953], [3.736, 6.896, 12.883], [2.874, 12.234, 13.026], [2.594, 2.873, 13.584], [1.547, 8.146, 13.523], [1.064, 14.088, 13.528], [3.591, 1.738, 14.237], [2.827, 7.348, 14.164], [2.028, 12.958, 14.223], [1.246, 4.217, 14.709], [0.544, 9.761, 14.701], [-0.26, 15.432, 14.694], [4.731, 2.421, 15.161], [3.499, 8.496, 15.1], [3.071, 13.765, 15.159], [2.784, 0.59, 15.041], [2.528, 5.999, 15.007], [1.135, 11.882, 15.032], [5.158, 2.038, 17.282], [7.521, 0.687, 17.278], [5.191, 4.634, 17.464], [7.539, 3.32, 17.407], [5.292, 7.184, 17.386], [7.596, 5.87, 17.274], [5.351, 9.763, 17.5], [7.708, 8.503, 17.291], [5.43, 12.314, 17.286], [7.738, 11.038, 17.4], [5.43, 14.931, 17.439], [3.067, 13.667, 17.296], [3.037, 16.244, 17.411], [6.035, 3.276, 19.459], [8.387, 1.986, 19.428], [6.109, 5.889, 19.468], [8.396, 4.597, 19.488], [6.17, 8.458, 19.484], [3.736, 7.169, 19.423], [6.186, 11.078, 19.492], [3.775, 9.75, 19.486], [6.238, 13.627, 19.442], [3.863, 12.362, 19.42], [6.237, 16.246, 19.483], [3.864, 14.929, 19.46], [6.014, 0.724, 19.419], [5.226, 2.01, 21.637], [7.564, 0.717, 21.637], [5.266, 4.597, 21.637], [7.604, 3.304, 21.637], [5.306, 7.184, 21.637], [7.644, 5.89, 21.637], [5.346, 9.77, 21.637], [7.684, 8.477, 21.637], [5.386, 12.357, 21.637], [7.724, 11.064, 21.637], [5.426, 14.944, 21.637], [3.048, 13.65, 21.637], [3.088, 16.237, 21.637], [6.032, 3.304, 23.765], [8.37, 2.01, 23.765], [6.072, 5.89, 23.765], [8.41, 4.597, 23.765], [6.112, 8.477, 23.765], [3.734, 7.184, 23.765], [6.152, 11.064, 23.765], [3.774, 9.77, 23.765], [6.192, 13.65, 23.765], [3.814, 12.357, 23.765], [6.232, 16.237, 23.765], [3.854, 14.944, 23.765], [5.992, 0.717, 23.765]]}, "structure_relaxed_by_DFT": {"cell_angstrom": [[4.717, 0.0, 0.0], [-2.098, 16.814, 0.0], [0.0, 0.0, 29.265]], "elements": ["O", "O", "O", "O", "O", "O", "Y", "Y", "Y", "Si", "Si", "Si", "O", "O", "O", "O", "O", "O", "O", "O", "O", "Si", "Si", "Si", "Y", "Y", "Y", "O", "O", "O", "O", "O", "O", "O", "O", "O", "O", "O", "O", "Y", "Y", "Y", "Si", "Si", "Si", "O", "O", "O", "O", "O", "O", "O", "O", "O", "Si", "Si", "Si", "Y", "Y", "Y", "O", "O", "O", "O", "O", "O", "Ru", "Ru", "Ru", "Ru", "Ru", "Ru", "Ru", "Ru", "Ru", "Ru", "Ru", "Ru", "Ru", "Ru", "Ru", "Ru", "Ru", "Ru", "Ru", "Ru", "Ru", "Ru", "Ru", "Ru", "Ru", "Ru", "Ru", "Ru", "Ru", "Ru", "Ru", "Ru", "Ru", "Ru", "Ru", "Ru", "Ru", "Ru", "Ru", "Ru", "Ru", "Ru", "Ru", "Ru", "Ru", "Ru", "Ru", "Ru", "Ru", "Ru", "Ru", "Ru"], "positions_angstrom": [[1.794, 3.027, 5.726], [1.095, 8.632, 5.726], [0.396, 14.237, 5.726], [0.268, 0.73, 5.5], [-0.432, 6.335, 5.5], [-1.131, 11.94, 5.5], [2.766, 4.925, 6.073], [2.067, 10.529, 6.073], [1.368, 16.134, 6.073], [1.117, 1.747, 6.428], [0.417, 7.352, 6.428], [-0.282, 12.956, 6.428], [2.238, 0.748, 7.148], [1.538, 6.352, 7.148], [0.839, 11.957, 7.148], [0.198, 2.3, 7.691], [-0.501, 7.905, 7.691], [-1.2, 13.51, 7.691], [3.421, 4.511, 8.093], [2.722, 10.116, 8.093], [2.022, 15.721, 8.093], [4.29, 3.315, 8.805], [3.591, 8.92, 8.805], [2.891, 14.525, 8.805], [2.632, 0.303, 9.303], [1.932, 5.908, 9.303], [1.233, 11.512, 9.303], [0.745, 4.018, 9.692], [0.046, 9.622, 9.692], [-0.653, 15.227, 9.692], [3.341, 2.366, 9.723], [2.642, 7.97, 9.723], [1.942, 13.575, 9.723], [1.222, 1.037, 10.904], [0.503, 6.623, 10.832], [-0.208, 12.244, 10.931], [3.059, 5.04, 11.078], [2.366, 10.593, 11.024], [1.682, 16.223, 11.008], [1.918, 3.12, 11.39], [1.176, 8.692, 11.365], [0.513, 14.328, 11.373], [0.284, 0.079, 11.832], [-0.409, 5.733, 11.842], [-1.144, 11.283, 11.859], [0.47, 4.59, 12.611], [-0.249, 10.132, 12.592], [-0.943, 15.731, 12.572], [4.368, 1.111, 12.927], [3.767, 6.9, 12.871], [2.876, 12.262, 12.974], [2.562, 2.864, 13.564], [1.619, 8.232, 13.524], [1.092, 14.113, 13.528], [3.572, 1.739, 14.206], [2.847, 7.349, 14.149], [2.054, 12.97, 14.197], [1.204, 4.224, 14.679], [0.516, 9.808, 14.658], [-0.273, 15.436, 14.681], [4.676, 2.444, 15.153], [3.617, 8.392, 15.124], [3.137, 13.708, 15.14], [2.769, 0.589, 15.002], [2.457, 6.012, 14.961], [1.17, 11.888, 15.004], [5.162, 2.025, 17.271], [7.532, 0.693, 17.261], [5.212, 4.622, 17.44], [7.57, 3.31, 17.385], [5.3, 7.167, 17.37], [7.609, 5.865, 17.251], [5.372, 9.76, 17.461], [7.722, 8.488, 17.271], [5.431, 12.325, 17.274], [7.739, 11.036, 17.378], [5.449, 14.938, 17.41], [3.06, 13.666, 17.285], [3.038, 16.24, 17.389], [6.058, 3.286, 19.432], [8.392, 1.995, 19.427], [6.097, 5.883, 19.433], [8.412, 4.588, 19.45], [6.15, 8.458, 19.458], [3.757, 7.174, 19.41], [6.186, 11.061, 19.454], [3.788, 9.766, 19.438], [6.222, 13.636, 19.435], [3.853, 12.357, 19.401], [6.247, 16.23, 19.449], [3.873, 14.941, 19.426], [6.01, 0.716, 19.405], [5.229, 2.008, 21.574], [7.568, 0.714, 21.574], [5.269, 4.594, 21.574], [7.608, 3.301, 21.574], [5.309, 7.181, 21.574], [7.648, 5.888, 21.574], [5.349, 9.768, 21.574], [7.688, 8.475, 21.574], [5.389, 12.355, 21.574], [7.728, 11.061, 21.574], [5.429, 14.942, 21.574], [3.051, 13.648, 21.574], [3.091, 16.235, 21.574], [6.035, 3.301, 23.702], [8.374, 2.008, 23.702], [6.075, 5.888, 23.702], [8.414, 4.594, 23.702], [6.115, 8.475, 23.702], [3.737, 7.181, 23.702], [6.155, 11.061, 23.702], [3.777, 9.768, 23.702], [6.196, 13.648, 23.702], [3.817, 12.355, 23.702], [6.236, 16.235, 23.702], [3.857, 14.942, 23.702], [5.995, 0.714, 23.702]]}, "run_times": ["search of a film's placings with PET-MAD (118 atoms): 77 s on 16 vCPUs (AMD EPYC).", "r²SCAN+rVV10 relaxation of a slab, 5 runs (52 to 118 atoms): 57 to 412 s each on 16 vCPUs (AMD EPYC, Intel Xeon).", "r²SCAN+rVV10 levels of a slab (118 atoms): 233 s on 16 vCPUs (Intel Xeon)."]}